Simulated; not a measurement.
{"material": "amorphous SiO₂/largely crystalline HfO₂ with an oxide layer of 75% Lu and 25% Be", "family": "dipole layers between amorphous silica and largely crystalline hafnia", "design": {"dopant": "Lu", "codopant": "Be", "share": 25}, "added_cations_1e14_per_cm2": {"Be": 1.81, "Lu": 5.44}, "method": "Learned potentials made this structure. NEP89 quenched the two films, and PET-MAD relaxed them, and then, with every mass set to 25 u, melted the middle of the stack at 5000 K, held it at 3200 K for 4.5 ps, cooled it to 1400 K in 9 ps and then to 100 K, and relaxed it. r²SCAN at 500 eV (PAW, Γ point, dipole correction) then relaxed it for up to 12 steps, towards 0.12 eV/Å. Atoms tagged 0 stayed where the potentials put them, and those tagged 2 moved as one body. The undoped stacks' and crystalline oxides' values were calculated beforehand in the DFT code, with the same PAW files. A threshold shift is the vacuum step of a blank, which is the same stack with a layer of HfO₂, less this stack's.", "check_against_measurements": "This method missed its check: for six elements, differences between mean shifts were 0.32 V off, where 0.25 was allowed and predicting no change gives 0.44. That supports a large change's direction, and not its size. The other quantities are unchecked. No measured shift was compared for Be. No measured shift was compared for Lu.", "limits": "There is no silicon channel, gate metal or fixed charge, and the layer was put at the interface by hand. The potentials have no explicit long-range electrostatics. PET-MAD's energies favour large dipoles more than r²SCAN's do, so it probably exaggerates differences between layers. The slab's free faces can set its gap. The melt's height is fixed by an assumed volume for each oxide, which the added thickness mostly repeats.", "note": "This is one small glass. Its step scatters from glass to glass by 0.6 to 1.2 V, depending on the layer, so only the mean of many is a prediction. A state's shares are as the DFT code divides it among the atoms, and another division would give other shares.", "zero_of_the_shifts": "The blank only adds HfO₂ to HfO₂, which should shift nothing, yet its vacuum step lies 0.26 ± 0.05 V from that of the stack with no layer, for an unknown cause. So the zero of these shifts is unsure by about that much, and those from the blank were mostly more negative than the measured ones. This layer's mean shift is negative from the blank and positive from the stack with no layer, so the calculation doesn't show which way it moves a threshold.", "threshold_shift_of_all_cells_V": {"mean": -0.246, "standard_error": 0.077, "cells": 128, "mean_from_the_stack_with_no_layer": 0.019}, "r2SCAN": {"vacuum_step_hafnia_less_silica_eV": -2.436, "slab_gap_eV": 3.328, "highest_filled_state_shares": {"O": 0.92, "Si": 0.03, "Hf": 0.0, "Lu": 0.05, "Be": 0.0}, "lowest_empty_state_shares": {"O": 0.39, "Si": 0.0, "Hf": 0.6, "Lu": 0.01, "Be": 0.0}, "threshold_shift_V": 1.437, "largest_force_left_eV_per_angstrom": 0.35, "dopants": {"Be": {"effective_coordination_number": 2.95, "oxygen_bond_angstrom": 1.56, "share_of_its_oxygens_on_Si": 0.5, "share_of_its_oxygens_on_Hf": 0.67}, "Lu": {"effective_coordination_number": 4.69, "oxygen_bond_angstrom": 2.184, "share_of_its_oxygens_on_Si": 0.54, "share_of_its_oxygens_on_Hf": 0.54}}, "Si_O_Si_bridges": 39, "oxygens_on_one_Si": 18, "O_O_bonds": 0}, "structure_from_the_learned_potentials": {"cell_angstrom": [10.5, 10.5, 29.0], "elements": "O O Si Si Si Si O Si O O O Si O O O O O O O O Si Si Si Si O O O O O O O Si O O O O O O Si O Si O O O Si Si Si Si O O Si Si Si O O O Si O O O O O O Si Si Si O O O O O O Hf O O O Hf O Hf O O Hf Hf O Hf O O O O Hf O Hf Hf O O O O O O O O O O O O O O O O Hf O O Hf Hf O Hf O O O O Hf Hf Hf O Hf Hf Hf Hf O O O O O O Hf O O O O Hf Hf O O Hf Lu O O O Be O O Lu Lu O Lu O Lu O Lu O Be O O", "tags": "0100001111100111010100100100001000100110110110111110111110110001001100001121112222212221222111221122212121111112122221121212122112112221121121211111111111111111111", "positions_angstrom": [[1.488, 1.186, 7.082], [3.477, 1.419, 9.999], [5.208, 3.607, 6.426], [2.001, 6.512, 8.646], [0.108, 1.765, 7.776], [2.524, 10.424, 6.856], [8.6, 3.468, 11.748], [1.355, 6.711, 14.554], [3.011, 3.208, 11.78], [1.343, 0.953, 11.739], [7.741, 1.775, 14.18], [10.142, 4.735, 8.076], [2.964, 9.984, 8.374], [9.916, 9.428, 10.464], [4.711, 9.675, 10.439], [9.379, 0.176, 15.788], [0.076, 7.246, 5.282], [10.328, 6.906, 15.024], [6.92, 10.474, 6.294], [6.348, 4.864, 15.769], [5.449, 0.636, 6.628], [6.545, 5.991, 6.567], [4.09, 4.455, 11.708], [3.738, 6.014, 6.29], [5.057, 3.62, 8.042], [6.764, 4.039, 10.078], [7.717, 6.801, 5.811], [5.443, 2.107, 5.949], [2.614, 6.814, 5.458], [1.752, 9.341, 5.924], [2.11, 6.996, 10.193], [5.653, 4.68, 9.105], [9.348, 0.839, 7.267], [1.266, 7.563, 7.65], [7.997, 0.687, 10.485], [9.539, 5.99, 7.255], [3.376, 6.123, 7.876], [3.78, 0.639, 12.458], [8.239, 4.497, 10.547], [9.103, 8.836, 6.397], [4.239, 9.635, 12.004], [5.133, 8.93, 13.079], [10.342, 3.314, 7.296], [9.441, 0.042, 13.014], [9.1, 0.94, 14.326], [9.23, 7.217, 6.211], [2.82, 1.592, 11.486], [6.949, 6.298, 16.314], [4.474, 4.928, 10.202], [9.214, 4.315, 9.307], [8.905, 6.663, 14.285], [4.172, 0.146, 9.253], [2.472, 7.102, 11.764], [7.481, 8.549, 10.895], [1.261, 7.182, 12.905], [2.827, 8.706, 11.918], [7.732, 7.276, 11.823], [7.96, 9.428, 8.491], [7.745, 7.253, 15.316], [0.175, 1.779, 9.36], [6.523, 4.466, 6.0], [3.907, 4.44, 5.863], [3.986, 0.092, 6.108], [8.325, 9.684, 10.068], [1.427, 7.761, 6.034], [8.323, 10.082, 7.065], [5.191, 4.144, 12.862], [8.931, 7.614, 12.94], [5.176, 6.732, 6.1], [1.083, 5.178, 8.686], [6.45, 5.825, 8.218], [5.37, 0.556, 8.247], [3.772, 1.732, 19.669], [5.713, 6.905, 17.226], [7.516, 4.319, 21.896], [8.642, 5.123, 14.084], [7.669, 1.726, 19.624], [0.557, 5.274, 18.088], [7.517, 8.1, 23.275], [0.522, 6.853, 21.693], [4.017, 4.324, 21.905], [5.768, 5.435, 22.179], [4.015, 8.102, 23.28], [9.221, 0.346, 20.035], [5.767, 0.191, 22.187], [0.517, 4.324, 21.905], [9.267, 1.554, 23.667], [5.795, 5.735, 19.84], [2.266, 1.558, 23.675], [4.017, 2.854, 23.299], [5.767, 1.556, 23.665], [9.186, 4.318, 18.331], [7.59, 7.189, 19.438], [1.948, 2.938, 19.584], [2.267, 9.251, 23.712], [2.267, 4.003, 23.718], [3.678, 5.365, 17.037], [0.168, 0.693, 17.97], [9.263, 3.999, 23.717], [0.52, 9.578, 21.895], [4.009, 1.605, 21.712], [5.756, 0.728, 20.018], [2.265, 6.808, 23.658], [9.866, 3.15, 16.949], [7.515, 1.601, 21.71], [2.096, 5.331, 14.726], [9.274, 8.278, 19.568], [3.334, 8.023, 18.216], [5.763, 8.397, 19.704], [4.195, 6.993, 19.633], [9.455, 2.9, 19.757], [4.005, 6.854, 21.694], [4.023, 7.709, 16.298], [0.519, 8.101, 23.28], [5.769, 9.247, 23.707], [2.267, 0.197, 22.192], [7.517, 9.574, 21.888], [1.892, 0.006, 15.932], [7.866, 5.864, 17.67], [4.015, 9.578, 21.895], [2.326, 4.272, 18.065], [0.517, 2.854, 23.299], [3.664, 1.007, 16.136], [9.268, 6.804, 23.647], [0.516, 1.562, 19.683], [9.267, 5.434, 22.179], [2.266, 5.441, 22.184], [5.879, 9.822, 18.215], [7.274, 3.355, 18.567], [5.77, 4.0, 23.718], [0.384, 8.552, 17.51], [4.311, 0.81, 17.988], [5.765, 6.807, 23.645], [0.519, 1.606, 21.712], [7.517, 2.852, 23.295], [2.479, 5.838, 19.874], [4.203, 3.479, 18.852], [9.266, 9.244, 23.705], [2.238, 2.564, 16.831], [9.265, 9.678, 18.017], [9.268, 0.191, 22.188], [7.512, 8.585, 17.846], [7.515, 6.847, 21.691], [0.441, 1.684, 16.183], [4.124, 4.636, 14.823], [10.383, 1.996, 14.336], [6.481, 6.726, 12.646], [9.144, 5.731, 19.966], [1.335, 9.058, 16.381], [3.382, 5.869, 12.237], [4.841, 9.558, 16.347], [9.692, 1.635, 11.151], [7.292, 3.68, 13.548], [7.479, 0.54, 18.034], [5.682, 4.545, 17.924], [4.464, 2.548, 15.333], [0.522, 7.021, 19.322], [2.246, 0.413, 20.094], [0.455, 9.422, 12.184], [2.097, 7.915, 15.469], [5.458, 7.49, 13.46], [4.706, 6.811, 14.66], [8.32, 6.047, 10.949]]}, "structure_after_r2SCAN": {"cell_angstrom": [10.5, 10.5, 29.0], "elements": "O O Si Si Si Si O Si O O O Si O O O O O O O O Si Si Si Si O O O O O O O Si O O O O O O Si O Si O O O Si Si Si Si O O Si Si Si O O O Si O O O O O O Si Si Si O O O O O O Hf O O O Hf O Hf O O Hf Hf O Hf O O O O Hf O Hf Hf O O O O O O O O O O O O O O O O Hf O O Hf Hf O Hf O O O O Hf Hf Hf O Hf Hf Hf Hf O O O O O O Hf O O O O Hf Hf O O Hf Lu O O O Be O O Lu Lu O Lu O Lu O Lu O Be O O", "tags": "0100001111100111010100100100001000100110110110111110111110110001001100001121112222212221222111221122212121111112122221121212122112112221121121211111111111111111111", "positions_angstrom": [[1.488, 1.186, 7.082], [3.488, 1.427, 9.994], [5.208, 3.607, 6.426], [2.001, 6.512, 8.646], [0.108, 1.765, 7.776], [2.524, 10.424, 6.856], [8.574, 3.656, 11.807], [1.428, 7.084, 14.576], [3.073, 3.215, 11.788], [1.378, 0.998, 11.743], [7.778, 1.941, 14.187], [10.142, 4.735, 8.076], [2.964, 9.984, 8.374], [9.93, 9.474, 10.412], [4.776, 9.725, 10.426], [9.634, 0.576, 15.676], [0.076, 7.246, 5.282], [10.378, 7.274, 14.951], [6.92, 10.474, 6.294], [6.391, 5.46, 15.578], [5.449, 0.636, 6.628], [6.545, 5.991, 6.567], [4.108, 4.479, 11.65], [3.738, 6.014, 6.29], [5.057, 3.62, 8.042], [6.755, 4.042, 10.078], [7.717, 6.801, 5.811], [5.443, 2.107, 5.949], [2.614, 6.814, 5.458], [1.752, 9.341, 5.924], [2.153, 7.035, 10.204], [5.653, 4.68, 9.105], [9.348, 0.839, 7.267], [1.266, 7.563, 7.65], [8.082, 0.812, 10.428], [9.539, 5.99, 7.255], [3.376, 6.123, 7.876], [3.828, 0.698, 12.474], [8.215, 4.569, 10.521], [9.103, 8.836, 6.397], [4.408, 9.729, 12.006], [5.498, 9.252, 13.029], [10.342, 3.314, 7.296], [9.509, 0.233, 12.978], [9.198, 1.222, 14.227], [9.23, 7.217, 6.211], [2.85, 1.608, 11.472], [7.077, 6.897, 16.04], [4.45, 4.993, 10.162], [9.239, 4.287, 9.334], [9.022, 6.92, 14.126], [4.172, 0.146, 9.253], [2.564, 7.142, 11.764], [7.475, 8.707, 10.872], [1.353, 7.292, 12.898], [3.122, 8.65, 12.01], [7.799, 7.38, 11.672], [7.96, 9.428, 8.491], [7.829, 7.747, 14.93], [0.218, 1.796, 9.358], [6.523, 4.466, 6.0], [3.907, 4.44, 5.863], [3.986, 0.092, 6.108], [8.356, 9.795, 10.026], [1.427, 7.761, 6.034], [8.323, 10.082, 7.065], [5.28, 4.323, 12.742], [9.121, 7.686, 12.675], [5.176, 6.732, 6.1], [1.083, 5.178, 8.686], [6.45, 5.825, 8.218], [5.37, 0.556, 8.247], [3.966, 2.43, 19.245], [5.894, 7.605, 16.916], [7.692, 5.192, 21.536], [8.728, 5.372, 14.145], [7.831, 2.481, 19.243], [0.757, 6.136, 17.74], [7.693, 8.973, 22.915], [0.698, 7.727, 21.333], [4.193, 5.198, 21.545], [5.943, 6.309, 21.819], [4.191, 8.976, 22.92], [9.399, 1.173, 19.678], [5.943, 1.065, 21.827], [0.693, 5.197, 21.545], [9.442, 2.427, 23.308], [5.956, 6.459, 19.546], [2.442, 2.432, 23.315], [4.192, 3.728, 22.939], [5.943, 2.429, 23.305], [9.465, 5.097, 18.008], [7.753, 7.946, 19.089], [2.111, 3.747, 18.998], [2.443, 10.124, 23.352], [2.443, 4.877, 23.358], [3.79, 6.249, 17.018], [0.438, 1.372, 17.668], [9.439, 4.873, 23.357], [0.696, 10.451, 21.535], [4.185, 2.479, 21.352], [5.921, 1.527, 19.65], [2.441, 7.682, 23.298], [10.704, 3.893, 16.862], [7.691, 2.475, 21.35], [2.151, 5.72, 15.008], [9.398, 9.041, 19.317], [3.533, 8.875, 17.883], [5.934, 9.109, 19.333], [4.287, 7.679, 19.226], [9.602, 3.713, 19.44], [4.181, 7.727, 21.334], [4.163, 8.306, 16.013], [0.695, 8.974, 22.92], [5.945, 10.12, 23.347], [2.443, 1.07, 21.833], [7.693, 10.447, 21.529], [2.141, 0.536, 15.64], [8.069, 6.554, 17.332], [4.191, 10.452, 21.535], [2.278, 4.878, 17.304], [0.693, 3.728, 22.94], [4.023, 1.525, 15.682], [9.444, 7.677, 23.287], [0.685, 2.431, 19.297], [9.443, 6.308, 21.819], [2.442, 6.314, 21.824], [6.06, 10.483, 17.844], [7.546, 4.059, 18.083], [5.946, 4.874, 23.358], [0.586, 9.243, 17.306], [4.435, 1.378, 17.608], [5.941, 7.68, 23.286], [0.694, 2.479, 21.352], [7.693, 3.726, 22.936], [2.57, 6.77, 19.703], [4.335, 4.023, 18.207], [9.442, 10.118, 23.345], [2.617, 3.148, 16.056], [9.459, 10.402, 17.746], [9.444, 1.064, 21.828], [7.721, 9.278, 17.485], [7.691, 7.721, 21.331], [0.785, 2.19, 15.847], [4.296, 5.065, 14.61], [10.382, 2.389, 14.105], [6.596, 6.858, 12.583], [9.33, 6.472, 19.595], [1.534, 9.649, 16.16], [3.324, 5.81, 12.286], [5.083, 10.146, 15.953], [9.729, 1.819, 11.144], [7.297, 3.873, 13.65], [7.649, 1.237, 17.703], [5.833, 5.234, 17.726], [5.042, 3.03, 15.049], [0.71, 7.815, 19.025], [2.393, 1.264, 19.751], [0.417, 9.475, 12.142], [2.169, 8.397, 15.274], [5.678, 7.783, 13.352], [4.7, 7.202, 14.42], [8.275, 6.161, 10.738]]}, "run_times": ["melt and quench of 2 cells with the learned potential PET-MAD, 64 runs (163 atoms): 2,660 to 5,688 s each on 4 vCPUs (AMD EPYC, Intel Xeon).", "r²SCAN relaxation, 128 runs (163 atoms): 134 to 571 s each on 16 vCPUs (AMD EPYC, Intel Xeon).", "HSE06 single point, 4 runs (163 atoms): 427 to 854 s each on 16 vCPUs (AMD EPYC, Intel Xeon)."]}